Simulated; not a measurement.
{"formula": "Sc6Cu5Zn", "space_group": "Cmmm", "property": "relaxed structure and formation energy", "method": {"name": "r²SCAN", "program": "dft", "known_error": "On alloys and other crystals with few anions or none in our tests, it missed measured formation enthalpies by 0.05 eV per atom and volumes by 1.5% on average. Its competing phases and elements may have used any of our builds. Put on one zero, their energies agreed within 0.13 meV per atom in nine of ten, but about one magnetic run in fifty ended in another state."}, "notes": ["A learned potential took the relaxation's first steps, and DFT finished it. No distortion of lower symmetry was looked for, except any that an order of spins or orbitals brings, so the crystal may be unstable against one.", "The hull is built from a list of measured and predicted phases of these elements, in the same method. Most of those were relaxed by a learned potential and then loosely by DFT, which in a few left the potential's cell as it was.", "In our tests the cohesive energies of 22 transition metals missed by 0.4 eV per atom on average, and a compound carries its elements' errors in proportion.", "The states at the Fermi level are averaged over about 0.1 eV.", "A label such as Sc1 counts that element's sites, in the structure's order.", "The formation energy is relative to hcp Sc (ferromagnetic in r²SCAN, unlike the real metal; the moments lower that metal by about 40 meV per Sc atom), fcc Cu and hcp Zn.", "Our list of phases has no other structure of this formula, so none was compared."], "values": {"formation_energy_eV_per_atom": -0.289, "energy_above_hull_meV_per_atom": 3, "cohesive_energy_eV_per_atom": 4.05, "band_gap_eV": 0.0, "states_at_fermi_level_per_eV_per_atom": 0.61, "unenhanced_sommerfeld_coefficient_mJ_per_K2_per_mol_of_atoms": 1.43, "density_g_per_cm3": 5.25, "volume_Å3_per_atom": 17.2, "magnetic_order": "none", "dimensions_of_bonding": 3, "is_polar": false, "nearest_neighbours_Å": {"Sc–Cu": 2.79, "Sc–Zn": 2.84}, "neighbours": {"Sc1": "6 Cu (2 at 2.79 and 4 at 2.80 Å), 2 Zn at 2.84 Å and 6 Sc (1 at 3.18, 4 at 3.28 and 1 at 3.32 Å)", "Sc2": "7 Cu at 2.79 to 2.85 Å, 1 Zn at 2.85 Å and 6 Sc at 3.21 to 3.28 Å", "Cu1": "8 Sc (4 at 2.80 and 4 at 2.84 Å), 2 Zn at 3.25 Å and 4 Cu at 3.25 Å", "Cu2": "8 Sc (2 at 2.79, 2 at 2.80 and 4 at 2.81 Å) and 6 Cu (4 at 3.25 and 2 at 3.26 Å)", "Cu3": "8 Sc (2 at 2.79, 4 at 2.82 and 2 at 2.85 Å), 2 Zn at 3.21 Å and 4 Cu (2 at 3.25 and 2 at 3.35 Å)", "Zn": "8 Sc (4 at 2.84 and 4 at 2.85 Å) and 6 Cu (4 at 3.21 and 2 at 3.25 Å)"}, "lowest_mixture_of_other_formulas": [{"formula": "ScCu", "space_group": "Pm-3m", "share_of_atoms": 0.833, "formation_energy_eV_per_atom": -0.27, "structure_is_from": "the Materials Project"}, {"formula": "ScZn", "space_group": "Pm-3m", "share_of_atoms": 0.167, "formation_energy_eV_per_atom": -0.407, "structure_is_from": "the Materials Project"}], "energy_above_that_mixture_meV_per_atom": 3}, "structure": {"cell": {"a": 4.601, "b": 13.808, "c": 6.499}, "sites": [["Sc", "4k", 0, 0, 0.2447], ["Sc", "8n", 0, 0.3311, 0.2482], ["Cu", "2b", 0.5, 0, 0], ["Cu", "4i", 0, 0.1664, 0], ["Cu", "4j", 0, 0.162, 0.5], ["Zn", "2c", 0.5, 0, 0.5]], "relaxed_in": "r²SCAN", "before_relaxation": {"source": "a calculated one from the Alexandria database", "space_group": "Cmmm", "cell": {"a": 4.654, "b": 13.923, "c": 6.5}, "sites": [["Sc", "4k", 0, 0, 0.2453], ["Sc", "8n", 0, 0.3311, 0.2481], ["Cu", "2b", 0.5, 0, 0], ["Cu", "4i", 0, 0.1657, 0], ["Cu", "4j", 0, 0.1626, 0.5], ["Zn", "2c", 0.5, 0, 0.5]]}}, "notes_on_the_results": {"notes": ["The relaxed crystal is itself among the listed phases, one from Alexandria.", "No lower state came from starting with parallel or opposed spins."]}, "run_times": {"relaxation_and_ground_state": ["The learned potential PET-MAD, first guess at the structure, which DFT may not use (12 atoms): 13 s on 4 vCPUs (AMD EPYC).", "r²SCAN single point, 10 runs (12 atoms): from 14 s (160 k-points, light settings) to 39 s (160 k-points, spin-polarised, light settings) on 4 vCPUs (AMD EPYC), summing to 4.6 min.", "r²SCAN single point (24 atoms, 80 k-points, spin-polarised, light settings): 17 s on 16 vCPUs (AMD EPYC).", "r²SCAN relaxation, 2 runs (12 atoms, 4 steps): 14 s (192 k-points) and 19 s (432 k-points) on 16 vCPUs (AMD EPYC).", "r²SCAN single point with band energies (12 atoms, 216 k-points, bands at 188 k-points): 15 s on 16 vCPUs (AMD EPYC).", "Together these used 37 vCPU-minutes."]}}